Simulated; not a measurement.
{"formula": "GdVO3", "space_group": "P-1", "property": "magnetic ordering temperature, exchange couplings and magnons", "method": {"name": "r²SCAN+U (U = 1 eV on V) fit to collinear orders' energies, with a classical Monte Carlo", "program": "The DFT code and UppASD 6.0.2", "known_error": "On oxides and fluorides with a U it was mostly too low, and came within a quarter of the measured ordering temperature for 7 of 9 in our first test but only 1 of 11 in a second, where it gave 0.1 to 2 times the measured one, and it was far too high for a ferromagnetic iodide."}, "notes": ["These values belong to the calculated collinear order, which may well not be the real one, and another order would have others.", "The couplings are from the energies of collinear orders, with the relaxed crystal held. 23 runs were made, in cells of up to 40 atoms. The k-meshes have 24 to 36 points.", "The model leaves out anisotropy, which can hold a collinear order against a small gain.", "The Curie–Weiss temperature is much rougher than an ordering temperature, and can have the wrong sign where couplings compete.", "A coupling's neighbours are the number of such pairs that an atom of its first site has, on average.", "With a U the couplings and magnons may still be too strong. Classical spins order too low, which can hide that in the temperature.", "The remaining notes are on the crystal's structure and ground state.", "In our tests on oxides, the gap in r²SCAN with a U missed measured ones by 0.5 eV on average, and was about as often too wide as too narrow.", "r²SCAN+U can choose the wrong magnetic order, or give one to a crystal that really has none.", "With a U, an order of the d orbitals can distort a crystal far more than it really does."], "caution": "Some of these results are doubtful; see the notes after them.", "structure": {"cell": {"a": 5.391, "b": 5.445, "c": 5.753, "alpha": 117.46, "beta": 90.48, "gamma": 118.72}, "sites": [["Gd", "2i", 0.135, 0.2639, 0.3966], ["V", "2i", 0.338, 0.6882, 0.0302], ["O", "2i", 0.0626, 0.7679, 0.2317], ["O", "2i", 0.2886, 0.814, 0.768], ["O", "2i", 0.466, 0.5248, 0.2322]], "relaxed_in": "r²SCAN+U (U = 1 eV on V)", "starting_structure": "a calculated one from the Open Quantum Materials Database"}, "values": {"curie_temperature_K": null, "mean_field_temperature_K": null, "curie_weiss_temperature_K": -12, "model_keeps_the_order": false, "magnon_bandwidth_meV": null, "mean_spins_with_what_they_induce_μB": {"Gd": 7.0, "V": 2.0}, "chief_couplings": [{"pair": "Gd–V", "distance_Å": 3.09, "neighbours": 1, "spins": "opposed", "J_meV": -5.93}, {"pair": "Gd–V", "distance_Å": 3.57, "neighbours": 1, "spins": "opposed", "J_meV": 1.15}, {"pair": "Gd–V", "distance_Å": 3.62, "neighbours": 1, "spins": "opposed", "J_meV": -0.6}, {"pair": "Gd–V", "distance_Å": 3.68, "neighbours": 1, "spins": "opposed", "J_meV": -0.48}, {"pair": "Gd–V", "distance_Å": 3.7, "neighbours": 1, "spins": "opposed", "J_meV": 0.41}, {"pair": "Gd–V", "distance_Å": 3.76, "neighbours": 1, "spins": "opposed", "J_meV": -0.15}, {"pair": "Gd–V", "distance_Å": 3.85, "neighbours": 1, "spins": "opposed", "J_meV": 0.57}, {"pair": "Gd–V", "distance_Å": 4.17, "neighbours": 1, "spins": "opposed", "J_meV": -0.32}, {"pair": "Gd–V", "distance_Å": 4.17, "neighbours": 1, "spins": "opposed", "J_meV": 0.19}, {"pair": "Gd–V", "distance_Å": 4.29, "neighbours": 1, "spins": "opposed", "J_meV": 0.11}, {"pair": "V–V", "distance_Å": 3.12, "neighbours": 1, "spins": "parallel", "J_meV": 5.37}, {"pair": "V–V", "distance_Å": 3.18, "neighbours": 1, "spins": "parallel", "J_meV": 6.15}, {"pair": "V–V", "distance_Å": 3.18, "neighbours": 1, "spins": "parallel", "J_meV": -0.5}, {"pair": "Gd–Gd", "distance_Å": 3.3, "neighbours": 1, "spins": "parallel", "J_meV": -0.74}, {"pair": "Gd–Gd", "distance_Å": 3.3, "neighbours": 1, "spins": "parallel", "J_meV": -0.54}]}, "measured": ["Measured on GdVO3 (Pnma): Curie-Weiss temperature -5 K (Gd sublattice, fitted below the V ordering temperature).", "Measured on GdVO3 (distorted perovskite, Pnma): Curie-Weiss temperature -40 K (annealed sample, magnetic susceptibility)."], "ground_state": {"method": "r²SCAN+U", "program": "dft", "energy_above_hull_meV_per_atom": 163, "magnetic_order": "ferrimagnetic", "kind_of_order_is_decided_in_this_method": false}, "notes_on_the_results": {"notes": ["They are fitted to E = −Σ J e·e over pairs of unit vectors, so a positive J favours parallel spins. There are 16 couplings, out to 4.3 Å, which take in those of longer bonds. Of the couplings, 1 is too small to tell from none, and taken as none. The fit has no separate term for one bond within that reach. The fit misses the energies by 0.05 meV per spin, where those energies span 14 meV per spin. One of the orders lies 2.3 meV per spin below the calculated order.", "All of one atom's couplings add up to: Gd +3.77, V +16.1 meV. In such a sum each counts as positive where it favours this order. In the model, parallel spins lie 5.1 meV per spin above this order, with the structure held.", "Cooled in UppASD, the model ends in another collinear order, 2.3 meV per spin below this order. That gain is 31.5% of the cooled state's energy. In that state the V–V pairs at 3.18 Å that are parallel in this order have a mean cosine of 0.00, and the Gd–V pairs at 3.57 Å that are opposed in this order have a mean cosine of +1.00.", "In a classical Monte Carlo (UppASD) the cooled state orders at 32 K, against 64 K in mean field. Since that state isn't the collinear order that was calculated, neither of its temperatures is given as a value. In a ferrimagnet the Curie–Weiss temperature describes only the susceptibility far above the transition, and says little about the transition itself.", "With the same couplings, quantum spins that all had one S would have mean-field and Curie–Weiss temperatures (S + 1)/S times as large as these classical ones. But the model's moments differ in size, and if the real spins do too, no such factor holds.", "The remaining notes are on the crystal's structure and ground state.", "The crystal's relaxation began in space group R-3 with 10 atoms in the primitive cell, and didn't keep that symmetry.", "The crystal lies 163 meV per atom above another structure of this formula, one from the Materials Project in space group Pnma.", "The magnetic order is undecided, since the lowest states are too close to rank with confidence.", "The gap depends on the order: in r²SCAN+U and on the same k-points, another state, with opposed spins and no net moment, has a gap that is 0.20 eV wider."]}, "run_times": {"this_property": ["r²SCAN+U single point, 23 runs (spin-polarised): from 7 s (20 atoms, 36 k-points) to 37 s (40 atoms, 3×3×3 k-mesh) on 16 vCPUs (AMD EPYC), summing to 7.8 min.", "UppASD, classical Heisenberg Monte Carlo temperature scan with the model's ground state (8 spins and 50 couplings per cell, supercells of some thousands of spins): 42 s on 16 vCPUs (AMD EPYC).", "Together these used 2.3 vCPU-hours."]}}